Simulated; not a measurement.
{"property": "XPS core-level shifts at a defect", "host": "crystalline InGaZnO₄, with Ga and Zn ordered in rows", "formula": "InGaZnO4", "space_group": "P2/m", "defect": "Ga on a site of Zn", "symbol": "Ga_Zn(+1)", "charge": 1, "series": ["Core-level shifts of the host's atoms around native defects in crystalline InGaZnO₄, with Ga and Zn ordered in rows"], "method": "Every value is calculated by DFT, and not measured, in the plane-wave PAW program VASP 6.6.1. The cell has 168 sites, on a lattice from r²SCAN in our DFT code, with one mean-value k-point, a cutoff of 410 eV, a finer grid for the density than usual and the PAW files Ga_d_GW, In_d, O and Zn. The start is the lowest state of this charge in an earlier search of many sites, shapes and spins, in r²SCAN and HSE06. Its relaxation is in the meta-GGA r²SCAN, as a closed shell. That state's bonds, charges and core levels are used to choose at most three atoms, within 5.5 Å of the defect. On that structure, r²SCAN, the screened hybrid HSE06 and the GGA PBEsol give each one's binding energy as the difference of two total energies (ΔSCF), without and with a whole core hole. Its electron leaves the cell, the valence electrons relax, and the atoms and the other core electrons are held. The hole has no spin, and there is no spin–orbit coupling. Such an energy holds a constant of the PAW file, so only its shift is given, from a reference in the same supercell. Our own code aligns each cell with the perfect one by its far atoms' core levels, and takes out the potential of a charged defect's images, as Kumagai and Oba's point charges (Phys. Rev. B 89, 195205) in the crystal's calculated static permittivity. Bader charges are from critic2, with the smooth valence density summed in the whole density's basins, so they can differ from all-electron ones. The warm-ups start from neutral atoms' density, which in a charged cell draws a harmless warning from VASP's mixer (BRMIX).", "definitions": "A positive shift is to a higher binding energy. It's that between two peaks of one sample, with one Fermi level, in the limit of few defects. A defect that moves the Fermi level also moves all the peaks together, which isn't counted. A charged defect's own potential is counted, with no screening by free carriers or by a nearby defect of the other sign. The initial-state part is from the Kohn–Sham core level in the ground state, and the screening part is the rest, which is negative where the electrons screen the hole better than at the reference. The final state is the one that an SCF with a closed shell reached, and there are no satellites, widths or intensities. Few atoms lie beside a dilute defect, so a shift doesn't show that its peak could be seen. A small v is a vacancy.", "lab_check": "This method missed its lab check, whose mark was a mean miss of 25%. On 36 shifts of a host's atom with one or two known bonds changed, r²SCAN's mean miss was 0.63 eV, or 56% of the measured shifts' mean size (59% in HSE06 and 52% in PBEsol). Of the 34 that were measured at 0.3 eV or more, it gave 33 the right sign and 1 almost no shift, but it gave the smaller shift of Si–H in silicon the wrong sign. All are lines of O, C, Si, Ge or As, so no metal's line was checked, and none was measured at a lone defect in a bulk crystal. They are of the same bond at a surface, at an interface or in a film, where its strain, screening and charge differ. Our shift was too large in 13 of the 14 where our defect was charged (mostly O–H), and too small in 15 of the 22 where it was neutral. On 6 shifts between two forms of a guest, mostly in heavily doped or implanted samples, r²SCAN's mean miss was 2.55 eV (89%), with every sign right. Most of that miss is from two shifts in SiO₂ between forms of opposite charge, which it made about 2.5 times too large.", "known_error": "In our tests in r²SCAN, a cell about twice as large moved 35 shifts at 16 charged defects by a mean 0.02 eV (1.5% of their mean size) and at most 0.08, and 12 shifts at 6 neutral ones by a mean 0.04 eV (6%) and at most 0.15, at a deep defect in silicon. A cutoff of 600 eV with harder PAW files for the light elements moved 20 shifts by a mean 0.01 eV (0.7%). Like atoms' core levels in the perfect cells differ by up to 0.04 eV, and mostly by under 0.01, so a shift of under 0.1 eV means little. Searching 61 defects again, with three times the random moves, found a lower state at 7 of their 183 stable charges (4%).", "lines": [{"line": "Ga 2p", "atom": "Ga1", "which": "part of the defect itself, on no site of Ga's own or sharing one", "neighbours_in_r²SCAN": "5 O at 1.87 to 2.25 Å", "Bader_charge_in_r²SCAN_e": 1.93, "against": "the line of Ga in the perfect crystal", "shift_eV": {"r²SCAN": 0.63, "HSE06": 0.64, "PBEsol": 0.6}, "agreement_between_methods": "The three methods agree on the sign. They span 0.04 eV, or 6% of their mean size.", "parts_in_r²SCAN_eV": {"initial_state": 0.63, "screening": 0.0}, "alignment_and_images_included_in_r²SCAN_eV": 0.31, "reference_sites_in_r²SCAN": [{"neighbours": "5 O at 1.88 to 2.15 Å", "Bader_charge_e": 1.93}]}, {"line": "O 1s", "atom": "O4", "which": "the O whose bonds the defect changes most, or one of several such, which is on or near a site of its own, 1.9 Å from the nearest part of the defect", "neighbours_in_r²SCAN": "3 Ga at 1.90 to 1.95 Å and 1 Zn at 2.42 Å", "Bader_charge_in_r²SCAN_e": -1.31, "against": "the line of O on the same kind of site in the perfect crystal", "shift_eV": {"r²SCAN": 0.8, "HSE06": 0.83, "PBEsol": 0.75}, "shift_from_the_mean_line_of_all_its_sites_eV": {"r²SCAN": 1.06, "HSE06": 1.1, "PBEsol": 1.01}, "agreement_between_methods": "The three methods agree on the sign. They span 0.08 eV, or 10% of their mean size.", "parts_in_r²SCAN_eV": {"initial_state": 0.79, "screening": 0.01}, "alignment_and_images_included_in_r²SCAN_eV": 0.31, "reference_sites_in_r²SCAN": [{"share": 0.25, "neighbours": "2 Ga at 1.88 to 2.15 Å and 2 Zn at 1.97 to 1.98 Å", "Bader_charge_e": -1.3, "shift_from_the_mean_eV": 0.07}, {"is_this_atom's": true, "share": 0.25, "neighbours": "2 Ga at 1.89 to 1.90 Å and 2 Zn at 1.99 to 2.34 Å", "Bader_charge_e": -1.3, "shift_from_the_mean_eV": 0.27}, {"share": 0.25, "neighbours": "1 Zn at 1.98 Å and 3 In at 2.15 to 2.17 Å", "Bader_charge_e": -1.28, "shift_from_the_mean_eV": -0.24}, {"share": 0.25, "neighbours": "1 Ga at 1.94 Å and 3 In at 2.21 to 2.23 Å", "Bader_charge_e": -1.3, "shift_from_the_mean_eV": -0.1}]}, {"line": "Zn 2p", "atom": "Zn9", "which": "of the Zn at and around the defect, the one with the largest initial-state shift, which is on or near a site of its own, 3.3 Å from the nearest part of the defect", "neighbours_in_r²SCAN": "5 O at 1.95 to 2.42 Å", "Bader_charge_in_r²SCAN_e": 1.32, "against": "the line of Zn in the perfect crystal", "shift_eV": {"r²SCAN": 0.45, "HSE06": 0.46, "PBEsol": 0.43}, "agreement_between_methods": "The three methods agree on the sign. They span 0.03 eV, or 7% of their mean size.", "parts_in_r²SCAN_eV": {"initial_state": 0.47, "screening": -0.02}, "alignment_and_images_included_in_r²SCAN_eV": 0.3, "reference_sites_in_r²SCAN": [{"neighbours": "5 O at 1.97 to 2.34 Å", "Bader_charge_e": 1.33}]}], "structure_in_r²SCAN": {"shape": "One Ga lies on a 5-fold site of Zn, with 5 O at 1.87 to 2.25 Å.", "largest_force_eV_per_Å": 0.02, "triplet_above_the_closed_shell_at_this_structure_and_k_point_eV": 2.57, "nearest_and_most_shifted_atoms": {"columns": "atom, x, y and z (Å from the defect's middle), Bader charge (e), and initial-state shift (eV; Ga 2p, In 3d, O 1s and Zn 2p) from its own site in the perfect crystal, or for one of the defect's own atoms from its reference", "rows": ["Ga1 0.000 0.000 0.000 +1.93 +0.63", "O2 0.039 1.845 0.280 -1.31 +0.66", "O3 1.617 -0.889 0.287 -1.31 +0.67", "O4 -1.627 -0.942 0.240 -1.31 +0.79", "O5 -0.035 -0.020 -1.909 -1.30 +0.60", "O6 0.061 0.039 2.249 -1.30 +0.79", "Ga7 1.661 -0.935 2.629 +1.91 +0.52", "Ga8 0.018 1.911 2.632 +1.91 +0.51", "Zn9 -1.652 -0.952 2.663 +1.32 +0.47", "Ga10 1.648 2.847 0.079 +1.94 +0.39", "Ga11 3.290 0.005 0.083 +1.94 +0.39", "Zn12 -1.671 2.859 -0.006 +1.34 +0.35", "Zn13 1.640 -2.877 0.005 +1.34 +0.35", "Ga14 -1.669 -2.883 0.070 +1.93 +0.42", "Ga15 -3.332 -0.007 0.073 +1.93 +0.41", "In16 1.651 -0.967 -2.983 +1.94 +0.31"]}, "primitive_cell_Å": ["6.6346 0.0248 0.0275", "-1.6479 2.8543 0.0000", "1.6985 0.9806 8.6074"], "supercell_matrix": [[-2, -3, 1], [0, 3, -1], [-1, -3, -1]], "nearest_image_Å": 13.2}, "run_times": ["r²SCAN relaxation in VASP, with core levels and a triplet's single point (168 atoms): 2,349 s on 16 vCPUs (AMD EPYC).", "r²SCAN relaxation of the perfect cell in VASP, with core levels (168 atoms): 1,183 s on 16 vCPUs (AMD EPYC).", "r²SCAN single point in VASP, and its Bader charges in critic2, 2 runs (168 atoms): 760 to 795 s each on 16 vCPUs (AMD EPYC, Intel Xeon).", "r²SCAN single points without a core hole and with each, in VASP, from a semilocal warm-up, 4 runs (168 atoms): 829 to 3,028 s each on 16 vCPUs (AMD EPYC, Intel Xeon).", "HSE06 single point without a core hole, in VASP, from a semilocal warm-up, 2 runs (168 atoms): 3,474 to 3,777 s each on 16 vCPUs (AMD EPYC).", "HSE06 single point with a core hole, in VASP, from a semilocal warm-up, 9 runs (168 atoms): 2,747 to 3,558 s each on 16 vCPUs (AMD EPYC, Intel Xeon).", "PBEsol single points without a core hole and with each, in VASP, from a semilocal warm-up, 4 runs (168 atoms): 487 to 3,202 s each on 16 vCPUs (AMD EPYC).", "PBEsol single point without a core hole, in VASP, from a semilocal warm-up (168 atoms): 293 s on 16 vCPUs (AMD EPYC)."]}